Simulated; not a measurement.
{"formula": "C26H24N2O4", "space_group": "P-1", "property": "orbital make-up of the electronic states", "method": {"name": "r²SCAN+rVV10, with Löwdin's projections of the states", "program": "our DFT code", "known_error": "In our tests on 61 crystals, our DFT code and VASP agreed within 0.05 eV on a centre and 1 point on a share nine times in ten, but another choice of orbitals often changes a share by 10 to 60% of itself, and typically moves a centre by 0.1 eV, or by 0.3 for an early metal's d and 0.7 for a metal's p."}, "notes": ["Our DFT code projects the states on free atoms' orbitals, made orthogonal by Löwdin's method, and our own script averages over energy, so counts and shares are approximate.", "A shell's centre is the mean energy of the middle 80% of its filled states, over all its element's atoms, and its marks are the means around their 10% and 90% points. Its count includes its share of the bonds, so a formally empty shell has one too.", "What a shell has below the lowest energy that is counted, as in the 2s bands of N, O and F, is left out, so its count can be short.", "Energies are from the valence-band top, and states are counted down to −12 eV. A shell may have gaps between its marks, so its centre is a mean and needn't be a level. Weight in a distant band can pull a mark far out, and the centre too.", "The shares of the highest filled and the lowest empty state are means over any states that are degenerate with them. Those within 0.3 eV can differ, since a flatter band nearby can outweigh that state.", "The rest of the states lies in shells that aren't named, such as most elements' outer s, or in no orbital, as between the atoms.", "The remaining notes are on the crystal's structure and ground state.", "In a crystal of molecules, the gap in r²SCAN+rVV10 was typically 35 to 45% narrower than by G₀W₀ in our tests."], "values": {"filled_shells": {"C 2p": {"electrons_per_atom": 2.8, "centre_eV": -4.33, "lower_mark_eV": -9.0, "upper_mark_eV": -0.6}, "H 1s": {"electrons_per_atom": 0.7, "centre_eV": -5.34, "lower_mark_eV": -9.7, "upper_mark_eV": -2.3}, "O 2p": {"electrons_per_atom": 4.7, "centre_eV": -3.07, "lower_mark_eV": -7.5, "upper_mark_eV": -0.3}, "N 2p": {"electrons_per_atom": 3.6, "centre_eV": -3.85, "lower_mark_eV": -9.6, "upper_mark_eV": -0.7}}, "shares_within_0.3_eV_of_the_valence_band_top_percent": {"C 2p": 66, "O 2p": 31, "N 2p": 1, "H 1s": 1, "the rest": 1}, "shares_within_0.3_eV_of_the_conduction_band_bottom_percent": {"C 2p": 74, "O 2p": 10, "N 2p": 8, "H 1s": 2, "the rest": 5}, "shares_of_the_highest_filled_state_percent": {"C 2p": 86, "O 2p": 12, "N 2p": 1, "H 1s": 1, "the rest": 1}, "shares_of_the_lowest_empty_state_percent": {"C 2p": 72, "N 2p": 13, "O 2p": 7, "H 1s": 3, "the rest": 5}}, "structure": {"cell": {"a": 6.322, "b": 6.774, "c": 12.26, "alpha": 77.47, "beta": 81.33, "gamma": 80.06}, "sites": [["C", "2i", 0.0335, 0.0805, 0.3364], ["C", "2i", 0.0385, 0.2373, 0.3919], ["C", "2i", 0.1517, 0.6713, 0.5545], ["C", "2i", 0.1634, 0.9837, 0.667], ["C", "2i", 0.1708, 0.146, 0.7304], ["C", "2i", 0.1952, 0.5742, 0.8802], ["C", "2i", 0.1963, 0.7315, 0.9354], ["C", "2i", 0.347, 0.7375, 0.556], ["C", "2i", 0.3529, 0.8926, 0.6126], ["C", "2i", 0.3897, 0.972, 0.998], ["C", "2i", 0.3907, 0.8013, 0.9377], ["C", "2i", 0.4234, 0.2945, 0.117], ["C", "2i", 0.4373, 0.4532, 0.1693], ["H", "2i", 0.0482, 0.5153, 0.8758], ["H", "2i", 0.0477, 0.7999, 0.9777], ["H", "2i", 0.1476, 0.5496, 0.5106], ["H", "2i", 0.1804, 0.0055, 0.2958], ["H", "2i", 0.1911, 0.288, 0.3942], ["H", "2i", 0.2671, 0.2482, 0.119], ["H", "2i", 0.2868, 0.106, 0.9563], ["H", "2i", 0.2939, 0.534, 0.2099], ["H", "2i", 0.3069, 0.9294, 0.0832], ["H", "2i", 0.3606, 0.3192, 0.7651], ["H", "2i", 0.4939, 0.6703, 0.5116], ["H", "2i", 0.5037, 0.9455, 0.615], ["O", "2i", 0.013, 0.2157, 0.7894], ["O", "2i", 0.3624, 0.2044, 0.7183], ["N", "2i", 0.3754, 0.4823, 0.8291]], "relaxed_in": "r²SCAN+rVV10", "starting_structure": "a measured one from the Crystallography Open Database"}, "ground_state": {"method": "r²SCAN+rVV10", "program": "our DFT code", "energy_above_hull_meV_per_atom": 166, "magnetic_order": "none"}, "notes_on_the_results": {"notes": ["The remaining notes are on the crystal's structure and ground state.", "Its volume ends 5% smaller than in the measured structure from which it began. The calculation leaves out thermal and zero-point expansion."]}, "run_times": {"this_property": ["Our DFT code, r²SCAN+rVV10 single point with density of states (56 atoms, 48 k-points, 405-point k-mesh for the density of states): 2.5 min on 16 vCPUs (Intel Xeon)."]}}